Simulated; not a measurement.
{"formula": "MgZnS2", "space_group": "Pmc2_1", "property": "quasiparticle band gap", "method": {"name": "G₀W₀ from r²SCAN, without phonons or spin–orbit coupling, but for the values that name the coupling", "program": "dft", "known_error": "In our tests on 44 semiconductors without heavy atoms, none an oxide, G₀W₀ from r²SCAN missed the measured band gap by 0.15 eV on average, and was more often too wide."}, "notes": ["For the gap with spin–orbit coupling, each band edge is moved as the coupling moves it in r²SCAN.", "Excitons absorb light below this gap: by some tens of meV in a covalent semiconductor, by up to several tenths of an eV in an oxide, and by 1 to 4 eV where molecular ions or separate groups, such as NO₂⁻ or VO₄³⁻, hold them.", "The DFT code gives the quasiparticle levels, and our own scripts extrapolate them in plane waves and k-points and interpolate them onto a denser mesh of k-points."], "values": {"band_gap_eV": 4.5, "gap_type": "direct", "valence_top_at": "Γ", "conduction_bottom_at": "Γ", "least_direct_gap_eV": 4.5, "numerical_error_eV": 0.06, "quasiparticle_weight_at_valence_top": 0.78, "quasiparticle_weight_at_conduction_bottom": 0.82, "gap_between_the_same_states_in_r²SCAN_eV": 3.31, "gap_between_the_same_states_with_bare_exchange_eV": 10.4, "band_gap_with_spin_orbit_eV": 4.48, "least_direct_gap_with_spin_orbit_eV": 4.48}, "structure": {"cell": {"a": 3.906, "b": 6.795, "c": 6.368}, "sites": [["Mg", "2a", 0, 0.1708, 0], ["Zn", "2b", 0.5, 0.336, 0.5], ["S", "2a", 0, 0.1737, 0.3853], ["S", "2b", 0.5, 0.3434, 0.8679]], "relaxed_in": "r²SCAN", "starting_structure": "a calculated one from the Alexandria database"}, "ground_state": {"method": "r²SCAN", "program": "dft", "energy_above_hull_meV_per_atom": 26, "band_gap_eV": 3.31, "magnetic_order": "none"}, "notes_on_the_results": {"notes": ["On 40 k-points, with the screening and the empty bands cut off at 100 eV, G₀W₀'s gap is an unconverged 4.40 eV. Extrapolating the mesh, from 16 and 40 points, changes that by 0.00 eV. Extrapolating the basis, by runs with harder PAW files and cutoffs of up to 260 eV on a coarser mesh, and by a remainder that is fitted to higher cutoffs in small cells, changes it by +0.10 eV. The numerical error is about ±0.06 eV, mostly from the basis."]}, "run_times": {"this_property": ["G₀W₀@r²SCAN quasiparticle energies with their ground state, 6 runs (8 atoms): from 9 s (4 k-points, 418 bands, 100 eV screening cutoff) to 82 s (4 k-points, 1,651 bands, 260 eV screening cutoff) on 4 vCPUs (AMD EPYC), summing to 3.8 min.", "r²SCAN single point with band energies (8 atoms, 54 k-points, bands at 13 k-points): 8 s on 4 vCPUs (AMD EPYC).", "r²SCAN+SOC single point with band energies (8 atoms, 54 k-points, with a search for the band edges over many further k-points): 10 s on 16 vCPUs (AMD EPYC).", "Together these used 18 vCPU-minutes."]}}